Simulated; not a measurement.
{"formula": "NiAuIn4", "space_group": "P4/mmm", "property": "Bader charges", "method": {"name": "r²SCAN, with Bader's analysis of the density", "program": "our DFT code", "known_error": "In our tests on over 100 crystals, our DFT code's and VASP's mean charges of an element differed by 0.01 e in the median, and by about 0.3 e at most, in perchlorates, where our DFT code's match a calculation with all the electrons."}, "notes": ["A Bader charge is not an oxidation state: in a salt it's usually smaller, and in an alloy it also counts how the atoms share the space.", "Our own script averages the atoms' charges, and gives any maximum of the density on a bond between two like atoms of a non-metal or metalloid to those atoms.", "Electrons between the atoms, as in an electride, count as an atom's unless the density has a maximum there.", "The values leave out spin–orbit coupling."], "values": {"mean_charges_e": {"Ni": -0.61, "Au": -1.09, "In": 0.43}, "mean_basin_volumes_Å3": {"Ni": 16.5, "Au": 26.1, "In": 21.6}}, "structure": {"cell": {"a": 4.45, "c": 6.503}, "sites": [["Ni", "1a", 0, 0, 0], ["Au", "1d", 0.5, 0.5, 0.5], ["In", "4i", 0, 0.5, 0.2305]], "relaxed_in": "r²SCAN", "starting_structure": "a calculated one from the Alexandria database"}, "ground_state": {"method": "r²SCAN", "program": "our DFT code", "energy_above_hull_meV_per_atom": 2, "magnetic_order": "none"}, "run_times": {"this_property": ["Our DFT code, r²SCAN single point with Bader charges (6 atoms, 640 k-points): 17 s on 4 vCPUs (AMD EPYC)."]}}